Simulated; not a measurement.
{"formula": "Ba3Zn2", "space_group": "P4/mmm", "property": "plasma frequency and Fermi velocity", "method": {"name": "r²SCAN", "program": "The DFT code and BoltzTraP2 26.3.1", "known_error": "In our tests on 28 metals, its plasma frequencies missed the measured ones by 13% in the median and were mostly too high, most of all in the magnets Fe and FeSn, at 1.7 and 2.6 times the measured."}, "notes": ["BoltzTraP2 interpolated the bands from 366 irreducible k-points. The sums over the Fermi surface are at 300 K, without spin–orbit coupling. The plasma frequency is Drude's, unscreened. All electrons are taken to have one mean free path λ, which isn't calculated. Correlations that make electrons heavier are left out.", "These are the figures of the magnetic order that is given, and can change much with that order."], "caution": "The crystal's structure or ground state is in some doubt; see the notes after the results.", "values": {"plasma_frequency_eV": 3.16, "rms_fermi_velocity_1e5_m_per_s": 4.28, "resistivity_times_mean_free_path_1e-16_ohm_m2": 22.5, "lowest_plasma_frequency_eV": 1.89, "highest_plasma_frequency_eV": 3.63, "resistivity_times_mean_free_path_along_best_axis_1e-16_ohm_m2": 17.1, "resistivity_times_mean_free_path_along_worst_axis_1e-16_ohm_m2": 60.7, "spin_polarisation_of_current_percent": -4}, "structure": {"cell": {"a": 4.117, "c": 23.521}, "sites": [["Ba", "1a", 0, 0, 0], ["Ba", "1d", 0.5, 0.5, 0.5], ["Ba", "2g", 0, 0, 0.1736], ["Ba", "2g", 0, 0, 0.3421], ["Zn", "2h", 0.5, 0.5, 0.0853], ["Zn", "2h", 0.5, 0.5, 0.2613]], "relaxed_in": "r²SCAN", "starting_structure": "a calculated one from the Alexandria database"}, "ground_state": {"method": "r²SCAN", "program": "dft", "energy_above_hull_meV_per_atom": 36, "magnetic_order": "ferromagnetic", "kind_of_order_is_decided_in_this_method": false}, "notes_on_the_results": {"notes": ["The plasma frequency is 3.63 eV in the ab plane and 1.89 along c, with a root mean square of 3.16.", "The resistivity times λ is 17.1 × 10⁻¹⁶ Ω m² in the ab plane and 60.7 along c, with a harmonic mean of 22.5.", "The mean plasma frequency is 2.19 eV for the majority spin and 2.28 eV for the minority spin, which add in squares. In these sums the two spins have 0.38 and 0.46 states per eV and atom, with root-mean-square velocities of 4.41 and 4.16 × 10⁵ m/s. With one relaxation time, the current's spin polarisation is 4%, in favour of the minority spin.", "The remaining notes are on the crystal's structure and ground state.", "The magnetic order is undecided, since a rougher run with opposed spins, which are slight within the atomic spheres, ended near or below parallel spins and wasn't followed up. DFT often gives a metal weak moments that the real one lacks, so this one's may not be real."]}, "run_times": {"this_property": ["r²SCAN single point with band energies, 7 runs (10 atoms, 288 k-points, spin-polarised): from 33 s (bands at 36 k-points) to 92 s (bands at 320 k-points) on 16 vCPUs (AMD EPYC), summing to 7.2 min.", "BoltzTraP2, band interpolation and Boltzmann transport, 4 runs (10 atoms): from 4 s (21 bands, 156 irreducible k-points) to 7 s (22 bands, 366 irreducible k-points) on 4 vCPUs (AMD EPYC), summing to 23 s.", "Together these used 1.9 vCPU-hours."]}}